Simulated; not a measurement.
{"formula": "LaGaBi2", "space_group": "P6/mmm", "property": "electric field gradients and quadrupole couplings", "method": {"name": "r²SCAN+rVV10", "program": "dft", "known_error": "In our tests on 74 crystals, 83 quadrupole couplings of various elements lay typically 10% from the measured ones, and within 25% four times in five, though small ones can be far off."}, "notes": ["Spin–orbit coupling is left out, which can move the gradients at and beside Bi. In our tests it moved some heavy elements' by next to nothing, and Bi's in Bi₂Se₃ by over half."], "caution": "Some of these results are doubtful; see the notes after them.", "structure": {"cell": {"a": 13.621, "c": 4.364}, "sites": [["La", "6l", 0.2257, 0.4514, 0], ["Ga", "6j", 0.1813, 0, 0], ["Bi", "1b", 0, 0, 0.5], ["Bi", "2d", "1/3", "2/3", 0.5], ["Bi", "3f", 0.5, 0, 0], ["Bi", "6k", 0.3243, 0, 0.5]], "relaxed_in": "r²SCAN+rVV10", "starting_structure": "a measured one from the Crystallography Open Database"}, "values": {"sites": null}, "ground_state": {"method": "r²SCAN+rVV10", "program": "dft", "energy_above_hull_meV_per_atom": 0, "magnetic_order": "none"}, "notes_on_the_results": {"notes": ["The gradients are for atoms at rest. Vzz is the tensor's principal value of largest size, in 10²¹ V/m², and η its asymmetry. C_Q is the size of eQVzz/h, for ²⁰⁹Bi, which has spin 9/2 and Q = −422 mb (arXiv:2503.19488). A site's number counts its element's sites in the structure's order. None is given as a value, since a gradient at Bi didn't settle.", "At Bi1, Vzz = +25.7 along c and η = 0, so ²⁰⁹Bi has C_Q = 262 MHz and its highest NQR line at 43.7 MHz.", "The gradient at Bi2 didn't settle, since its Vzz of about +0.74 changes by 0.60 on a coarser mesh of k-points.", "At Bi3, Vzz = −105 at right angles to c and η = 0.47, so ²⁰⁹Bi has C_Q = 1076 MHz and its highest NQR line at 176 MHz.", "At Bi4, Vzz = −82.5 at right angles to c and η = 0.35, so ²⁰⁹Bi has C_Q = 842 MHz and its highest NQR line at 139 MHz.", "By Löwdin's projections, Bi1's p orbital along the axis of Vzz holds 0.84 electrons, and the two across it 0.97 each on average; Bi3's p orbital along the axis of Vzz holds 1.38 electrons, and the two across it 0.95 each on average; Bi4's p orbital along the axis of Vzz holds 1.37 electrons, and the two across it 1.00 each on average. These counts move charge from anions to cations, so they compare only between sites with like neighbours, and to about 0.03 electron. In our tests such counts followed large changes of a gradient, but not always those of about 10%.", "Vzz at other sites: La +1.81, Ga −10.1.", "At another element's site that isn't called unsure, a coarser mesh of k-points may change the gradient by up to a quarter, or by 0.04 × 10²¹ V/m² where it is small."]}, "run_times": {"this_property": ["r²SCAN+rVV10 single point with electric field gradients, 2 runs (24 atoms, 800 eV cutoff): 2.1 min (176 k-points) and 3.9 min (375 k-points) on 16 vCPUs (AMD EPYC).", "r²SCAN+rVV10 single point (24 atoms, 176 k-points): 53 s on 16 vCPUs (AMD EPYC).", "Together these used 1.9 vCPU-hours."]}}